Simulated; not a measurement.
{"formula": "ScInS3", "space_group": "Cmc2_1", "property": "lattice thermal conductivity", "of": {"temperature_K": 300}, "method": {"name": "the phonons' Boltzmann equation with three-phonon, four-phonon and isotope scattering, and wave-like tunnelling between branches, on forces from r²SCAN+rVV10", "program": "The DFT code, phono3py 4.13 and FourPhonon 1.3, with our own scripts for the force constants", "known_error": "In our test of r²SCAN+rVV10 near 300 K on 14 crystals of layers or chains, and none of molecules, it was typically a factor of 1.4 from the measured value, and mostly too high."}, "notes": ["The crystal is taken as perfectly ordered, and any mixing of its elements on one kind of site, as in a solid solution, would usually lower the conductivity, and greatly if their masses differ widely.", "The conductivity is a mean over directions, for the perfect lattice as it is at 0 K, whether or not that survives to this temperature.", "The force constants were fitted to the forces in 142 randomly displaced supercells, with Born charges found by perturbation theory with r²SCAN.", "Across weak bonds the value is the least sure: in three layered crystals, other random supercells moved it by 11 to 24%, and the ratio of the best direction to the worst by up to 37%.", "The strongest bonds set the cubic forces' share, which says little of a loosely held atom.", "The carriers' medians are weighted by the heat that each mode carries, and that of the free path needn't be the product of the other two. These medians follow whichever modes still carry the heat, so more scattering can raise them.", "The carriers' speed along a direction is only its part that way, and the figures that name no direction are of the mean.", "Branches are counted from the lowest at each wavevector.", "The phonons' mesh has 918 wavevectors, and a listed mode's share of the heat is that of all its equivalent wavevectors together. The modes nearest Γ also stand for the longer waves that the mesh misses, so their shares, and those of the lowest frequencies, depend on the mesh.", "Tunnelling between branches is in the conductivity, and is left out of the shares of the heat and of the medians.", "The grains' walls are taken to scatter every phonon. The values by axis within one grain have the bulk crystal's tunnelling.", "An element's sites are numbered in the order in which the structure lists them.", "Wavevectors q are in the reciprocal axes of the conventional cell. After ≡ comes the shortest equivalent one.", "The remaining notes are on the crystal's structure and ground state.", "The gap in r²SCAN+rVV10 is typically 20 to 30% too narrow, by our tests."], "values": {"conductivity_W_per_m_K": 5.1, "conductivity_by_axis_W_per_m_K": {"a": 7.9, "b": 1.4, "c": 6.0}, "isotopically_pure_conductivity_W_per_m_K": 5.1, "conductivity_in_100_nm_grains_W_per_m_K": 3.0, "conductivity_by_axis_within_one_100_nm_grain_W_per_m_K": {"a": 5.2, "b": 0.59, "c": 3.4}, "frequency_below_which_heat_is_carried_in_100_nm_grains_cm-1": {"50%": 64, "90%": 141}, "percent_of_heat_by_the_lowest_three_branches_in_100_nm_grains": 49, "lattice_thermal_diffusivity_mm2_per_s": 3.2, "isochoric_heat_capacity_MJ_per_m3_K": 1.61, "heat_carriers": {"median_free_path_nm": 59, "median_speed_km_per_s": 2.3, "median_lifetime_ps": 19, "percent_of_heat_capacity_that_carries_half_the_heat": 1.1}, "heat_carriers_along_the_best_direction": {"median_speed_km_per_s": 1.9, "median_lifetime_ps": 15, "percent_of_heat_capacity_that_carries_half_the_heat": 1.3}, "heat_carriers_along_the_worst_direction": {"median_speed_km_per_s": 1.7, "median_lifetime_ps": 67, "percent_of_heat_capacity_that_carries_half_the_heat": 0.06}, "frequency_below_which_heat_is_carried_cm-1": {"50%": 42, "90%": 104}, "percent_of_heat_by_frequency_cm-1": {"0 to 20": 15, "20 to 40": 32, "40 to 60": 16, "60 to 80": 18, "80 to 100": 8, "100 to 120": 3, "120 to 140": 1, "140 to 160": 1, "160 to 180": 1, "over 180": 4}, "percent_of_heat_by_branch": {"1": 19, "2": 22, "3": 23, "4": 7, "5": 8, "6": 9, "7 to 30": 12}, "modes_that_carry_the_most_heat": [{"branch": 3, "at": "q = (0, 1/3, 1/9)", "equivalent_wavevectors": 4, "frequency_cm-1": 34, "speed_km_per_s": 4.7, "lifetime_ps": 42, "percent_of_heat": 2.5}, {"branch": 2, "at": "q = (1/17, 1/3, 1/9)", "equivalent_wavevectors": 8, "frequency_cm-1": 26, "speed_km_per_s": 2.9, "lifetime_ps": 60, "percent_of_heat": 2.2}, {"branch": 2, "at": "q = (1/17, 0, 0)", "equivalent_wavevectors": 2, "frequency_cm-1": 14, "speed_km_per_s": 2.8, "lifetime_ps": 210, "percent_of_heat": 2.2}, {"branch": 3, "at": "q = (0, 0, 1/9)", "equivalent_wavevectors": 2, "frequency_cm-1": 33, "speed_km_per_s": 5.2, "lifetime_ps": 51, "percent_of_heat": 2.2}, {"branch": 2, "at": "q = (0, 0, 1/9)", "equivalent_wavevectors": 2, "frequency_cm-1": 16, "speed_km_per_s": 2.6, "lifetime_ps": 170, "percent_of_heat": 1.8}, {"branch": 3, "at": "q = (1/17, 1/3, 0)", "equivalent_wavevectors": 4, "frequency_cm-1": 31, "speed_km_per_s": 4.4, "lifetime_ps": 36, "percent_of_heat": 1.8}, {"branch": 2, "at": "q = (1/17, 0, 1/9)", "equivalent_wavevectors": 4, "frequency_cm-1": 24, "speed_km_per_s": 3.0, "lifetime_ps": 73, "percent_of_heat": 1.7}, {"branch": 1, "at": "q = (1/17, 1/3, 0)", "equivalent_wavevectors": 4, "frequency_cm-1": 16, "speed_km_per_s": 2.5, "lifetime_ps": 100, "percent_of_heat": 1.6}], "heat_capacity_weighted_anharmonic_linewidth_percent_of_frequency": 1.8, "cubic_forces_at_classical_thermal_displacements_percent_of_harmonic": 20, "four_phonon_percent_of_heat_carrying_phonons_scattering": 12, "tunnelling_percent_of_conductivity": 2}, "structure": {"cell": {"a": 3.87, "b": 19.009, "c": 6.332}, "sites": [["Sc", "4a", 0, 0.1698, 0], ["In", "4a", 0, 0.3897, 0.0615], ["S", "4a", 0, 0.0602, 0.7466], ["S", "4a", 0, 0.2738, 0.2669], ["S", "4a", 0, 0.3924, 0.682]], "relaxed_in": "r²SCAN+rVV10", "starting_structure": "a calculated one from the Alexandria database"}, "ground_state": {"method": "r²SCAN+rVV10", "program": "dft", "energy_above_hull_meV_per_atom": 52, "magnetic_order": "none"}, "notes_on_the_results": {"notes": ["The conductivity would be 16% higher without four-phonon scattering, and 3% lower in the relaxation-time approximation.", "Our own correction for the longest sound waves, which phono3py's mesh samples poorly, gives 12% of the conductivity.", "Tunnelling isn't calculated again for the mean values without four-phonon scattering, with one isotope of each element and in grains, but is held at 0.12 W/(m K).", "By the fitted force constants, the lowest optical mode at Γ is 45 cm⁻¹, moving the atoms mostly along b, with 76% of its kinetic energy on In and 22% on S (11% on S2); and the lowest mode of the waves that double the cell, at the zone-boundary point q = (1, 0, 0) ≡ (0, 1, 0), is 17 cm⁻¹, moving the atoms mostly along c, with 45% of its kinetic energy on In, 37% on S (13% on S3 and 12% on S2) and 18% on Sc. Under 40 cm⁻¹ the fit can be off by tens of cm⁻¹, and can hide a weak instability.", "A separate calculation of its harmonic spectrum, by frozen waves, found no imaginary mode at its own wavevectors."]}, "run_times": {"this_property": ["Drawing of randomly displaced supercells: 1 s on 4 vCPUs (Intel Xeon).", "r²SCAN+rVV10 single point, 146 runs: from 8 s (30 atoms, 12 k-points) to 33 s (50 atoms, 24 k-points) on 16 vCPUs, summing to 31 min.", "r²SCAN DFPT permittivity and Born charges with their ground state (10 atoms, 60 k-points, further k-points of its own for the field's response): 79 s on 4 vCPUs (Intel Xeon Platinum 8375C).", "phono3py and FourPhonon, phonon Boltzmann transport with three-phonon scattering and randomly sampled four-phonon processes, after a fit of force constants to given forces (10 atoms, 918 three-phonon q-points): 4.2 min on 16 vCPUs (AMD EPYC).", "Together these used 9.4 vCPU-hours."]}}